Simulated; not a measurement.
{"molecule": "Zn(GeH3)Cl", "what": "The cross section and rate for the ionisation of chloro(germyl)zinc by electrons, with its polarisability, in the gas", "formula": "H3ClGeZn", "ligands": {"GeH3": "germyl"}, "about": "Each species is calculated as one molecule in vacuum, in its lowest form found. Molecules are chosen to fill series, and some have never been made.", "series": ["The ions of ZnClX, in the gas"], "method": {"structure": "The lowest form found of the neutral, a singlet, from starts that the learned potential OrbMol-v2 proposed. It was relaxed in ωB97X-D3(BJ), in PySCF.", "cross_section": "The binary-encounter-Bethe (BEB) model of Kim and Rudd (Phys. Rev. A 50, 3954), a formula with no fitted constant, on the binding and kinetic energies of Hartree–Fock orbitals from PySCF 2.15.1. Those are in def2-TZVP. The level with the largest share (96%) of the orbital that ωB97X-D3(BJ)'s ion lacks is moved to ωB97M-V's vertical ionisation energy, as is any that lies above that, and the others keep Hartree–Fock's energies, which are often too deep. The rates depend strongly on those levels, so they're rougher than the peak. It's the total over all the ions that a collision gives, but leaves out excitation followed by autoionisation. Orbitals of like energies are listed together. Atoms beyond Ne have that basis uncontracted, and SBKJC core potentials, after Huo and Kim (Chem. Phys. Lett. 319, 576). Ionisation from those cores is left out.", "on_G₀W₀'s_levels": "The same sum, on ωB97X-D3(BJ)'s orbitals in that basis, with their binding energies from PySCF's G₀W₀ (density-fitted, by analytic continuation), and with no level moved. Each estimates a band of the photoelectron spectrum, without spin–orbit coupling, though beyond about 20 eV a real band often breaks up into satellites. Levels that DFT puts deeper than 40 eV only keep DFT's energies, and are marked so. A level's make-up is Löwdin's, in the free atoms' orbitals.", "dipole_and_polarisability": "ωB97M-V without its VV10 term, in PySCF, with all electrons in x2c-TZVPPall and diffuse functions. The polarisability is the electronic part alone, from the dipole in small static fields."}, "checks_against_measurements": ["On 13 measured peak cross sections of main-group molecules (etchants, CO2 and halides of Si, Ga, Ge and Sn), BEB on Hartree–Fock's levels is off by a mean of 1.54 Å² (20.6%), and it misses the limits that were set beforehand (20% in values, 50% in their differences, and 85% of those with the right sign). Its mean signed error is -9.8%, and its largest is 3.71 Å². Its differences between related molecules are 38% off, and 10 of the 11 that are clearly not zero have the right sign. On those 13, BEB on G₀W₀'s levels is off by 22.7%, and misses the limits too. On 7 more (alcohols, oxides of nitrogen and C2H2), which are too few to judge, the two are off by 12.5% and 20.6%, or 16.1% and 19.5% with a rough value for SiMe4.", "The rates, and the cross sections away from the peak, aren't checked.", "On 240 measured photoelectron bands up to 20 eV, of 50 small closed-shell molecules with no metal (matched in order), G₀W₀ is off by a mean of 0.24 eV (1.6%) and at most 1.0 eV, which passes the limit of 3% that was set beforehand. On 58 measured first bands of closed shells, many with heavy atoms, G₀W₀ is off by a mean of 0.15 eV (1.3%) and at most 0.5 eV, which passes the limit of 3% that was set beforehand. Radicals' aren't checked.", "On 16 measured polarisabilities (of hydrides, halides, three metallocenes and OsO4), ωB97M-V is off by a mean of 0.31 Å³ (3.6%), which passes the limit of 6% that was set beforehand, as do its trends. It had no case like this one, so this counts as unchecked."], "vertical_ionisation_energy_eV": {"ωB97M-V": 10.4, "PBE0-D3(BJ)": 10.28, "r²SCAN-D4": 10.25, "B2GP-PLYP-D3(BJ)": 10.36, "CCSD(T)": 10.41}, "Hartree–Fock_orbitals_[binding_eV,kinetic_eV,electrons]": [[10.5, 16.2, 2, "moved to the ionisation energy"], [12.0, 25.2, 4], [12.9, 13.8, 4], [13.6, 29.4, 2], [20.0, 23.1, 2], [22.6, 269.3, 2], [22.8, 301.0, 8], [28.7, 21.2, 2], [107.4, 151.2, 6], [159.6, 79.2, 2]], "BEB_cross_section_Å²": {"12 eV": 0.274, "15 eV": 1.86, "20 eV": 4.48, "30 eV": 7.77, "50 eV": 10.1, "70 eV": 10.4, "100 eV": 9.87, "200 eV": 7.75, "500 eV": 4.67, "1000 eV": 2.9}, "its_peak": {"eV": 66, "Å²": 10.4}, "BEB_rate_coefficient_for_Maxwellian_electrons_m³_per_s": {"kT = 2 eV": {"value": 2.5e-16, "with_the_methods'_highest_and_lowest_ionisation_energies": [2.5e-16, 2.7e-16]}, "kT = 3 eV": {"value": 2.3e-15, "with_the_methods'_highest_and_lowest_ionisation_energies": [2.3e-15, 2.4e-15]}, "kT = 5 eV": {"value": 1.5e-14, "with_the_methods'_highest_and_lowest_ionisation_energies": [1.5e-14, 1.6e-14]}, "kT = 10 eV": {"value": 7.8e-14, "with_the_methods'_highest_and_lowest_ionisation_energies": [7.8e-14, 7.9e-14]}}, "on_G₀W₀'s_levels": {"G₀W₀_levels_[binding_eV,kinetic_eV,electrons,make-up]": [[10.4, 17.7, 2, "52% Ge 4p"], [11.4, 28.7, 4, "96% Cl 3p"], [12.5, 14.5, 4, "56% H 1s, 41% Ge 4p"], [13.0, 39.0, 2, "64% Cl 3p, 22% Zn 4s"], [17.6, 243.8, 2, "79% Zn 3d"], [18.0, 301.1, 8, "99% Zn 3d"], [18.7, 41.6, 2, "51% Ge 4s, 31% H 1s"], [24.3, 18.2, 2, "92% Cl 3s"], [91.5, 150.5, 6, "100% Zn 3p", "DFT's"], [138.8, 78.8, 2, "99% Zn 3s", "DFT's"]], "BEB_cross_section_Å²": {"12 eV": 0.379, "15 eV": 2.16, "20 eV": 4.89, "30 eV": 8.41, "50 eV": 10.8, "70 eV": 11.2, "100 eV": 10.7, "200 eV": 8.5, "500 eV": 5.18, "1000 eV": 3.24}, "its_peak": {"eV": 67, "Å²": 11.2}, "BEB_rate_coefficient_for_Maxwellian_electrons_m³_per_s": {"kT = 2 eV": 2.9e-16, "kT = 3 eV": 2.6e-15, "kT = 5 eV": 1.7e-14, "kT = 10 eV": 8.5e-14}, "agreement": "Its first level, at 10.41 eV, is within 1% of ωB97M-V's vertical ionisation energy without its spin–orbit shift. Its peak is 8% above that on Hartree–Fock's levels, and its rate at kT = 3 eV is 13% above theirs."}, "in_ωB97M-V": {"dipole_moment_D": 2.09, "mean_polarisability_Å³": 11.4}, "atoms_in_ωB97X-D3(BJ)_Å": "Zn 0.000 0.000 0.000; Ge -0.852 1.111 -1.905; H -0.961 2.622 -1.660; H 0.060 0.897 -3.121; H -2.249 0.592 -2.269; Cl 0.759 -0.994 1.704", "run_times": ["ωB97X-D3(BJ) relaxations of a neutral species, with its vibrations, and its single points in four functionals and with spin–orbit coupling, and its ions at that structure, its Hartree–Fock orbitals and its dipole in small fields, in PySCF (6 atoms): 324 s on 4 vCPUs (Intel Xeon).", "ωB97X-D3(BJ) single points of a neutral and its cation, with the neutral's Hartree–Fock orbitals and G0W0 levels, in PySCF (6 atoms): 57 s on 4 vCPUs (Intel Xeon)."]}